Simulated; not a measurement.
{"formula": "MnFe6B2", "space_group": "Immm", "property": "magnetic moments under pressure", "method": {"name": "r²SCAN, from cells of slightly less and more volume with the shape and atoms relaxed, at 0 K", "program": "dft", "known_error": "In our tests of r²SCAN on three strongly magnetic metals, the net moment's fall with pressure was within 12% of the measured one in two of them, but three times too small in YFe₂, and in 29 crystals whose d ln m/d ln V was 1 or more, another meta-GGA found no magnetic order in half, and typically differed by a factor of two in the rest."}, "notes": ["The remaining notes are on the crystal's structure and ground state.", "r²SCAN puts the magnetic metals Cr, Fe and Co too low in energy beside many of their compounds, so one that has been made can seem unstable, most of all where that element is among its competing phases.", "r²SCAN can give a metal moments that are too large, or that the real one lacks, and can choose the wrong order."], "caution": "Some of these results are doubtful; see the notes after them.", "values": {"log_moment_slope_with_log_volume": 0.75, "hydrostatic_bulk_modulus_GPa": 168}, "structure": {"cell": {"a": 6.776, "b": 6.996, "c": 7.882}, "sites": [["Mn", "2a", 0, 0, 0], ["Mn", "2c", 0.5, 0.5, 0], ["Fe", "8l", 0, 0.217, 0.246], ["Fe", "8m", 0.2999, 0, 0.3193], ["Fe", "8n", 0.2904, 0.1966, 0], ["B", "4g", 0, 0.3438, 0], ["B", "4j", 0.5, 0, 0.1122]], "relaxed_in": "r²SCAN", "starting_structure": "a calculated one from the Alexandria database"}, "ground_state": {"method": "r²SCAN", "program": "dft", "energy_above_hull_meV_per_atom": 148, "magnetic_order": "ferromagnetic"}, "notes_on_the_results": {"notes": ["With 2% less and more volume (steps of 0.02 in ln V), and the shape and atoms relaxed, in the same magnetic order, the pressure changes by +3.68 and −3.06 GPa, which is a bulk modulus of 168 GPa. Each 1% of volume changes a by 0.36%, b by 0.38% and c by 0.26%.", "The integral of the spin density's size, which is 2.23 μB per atom, changes by −1.59% when squeezed and by +1.42% when stretched, so d ln m/d ln V is 0.75. The net moment changes by −0.241 and +0.207 μB per formula unit.", "Its elastic constants didn't settle whether the structure is mechanically stable, and these results are for it with its symmetry kept."]}, "run_times": {"this_property": ["r²SCAN relaxation in a fixed cell, 6 runs (18 atoms, 500 k-points, spin-polarised): from 85 s (4 steps) to 2.1 min (5 steps) on 16 vCPUs (Intel Xeon), summing to 11 min."]}}